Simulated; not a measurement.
{"formula": "Y8BiSb5", "space_group": "I-4", "property": "Mössbauer parameters", "of": {"nucleus": "121Sb"}, "method": {"name": "r²SCAN+rVV10", "program": "dft", "known_error": "In our tests its isomer shifts missed 16 measured ones by 0.5 mm/s on average, and its quadrupole couplings missed 83 measured ones of various elements, three of them Sb's, by 10% in the median."}, "notes": ["The parameters are for atoms at rest. Velocities are for the γ ray of 37.13 keV. The coupling is eQVzz, for the ground level's tabulated quadrupole moment Q of −543 mb (Stone, IAEA, INDC(NDS)-0833, 2021). A site's number counts its element's sites in the structure's order.", "The hyperfine field rests on the calculated magnetic order, leaves out its orbital and dipolar parts, and isn't given as a value. At Sb in Pd₂MnSb it was 15% too large (Phys. Rev. C 13, OSTI 7362589).", "The isomer shift is against InSb, from the density at the nucleus by a straight line that is fitted to the measured shifts of 16 sites. In our tests that line put InSb itself at +0.47 mm/s, and not at zero. How well it ranks similar crystals hasn't been tested.", "Spin–orbit coupling is left out, which can move the gradients at and beside Bi and Sb. In our tests it moved some heavy elements' by next to nothing, and Bi's in Bi₂Se₃ by over half.", "The gradients are those of the magnetic state, whose order, uneven filling of the orbitals or slight distortion can give a site a gradient or an asymmetry that the structure's symmetry forbids."], "caution": "The crystal's structure or ground state is in some doubt; see the notes after the results.", "structure": {"cell": {"a": 9.224, "c": 9.208}, "sites": [["Y", "8g", 0.0726, 0.3259, 0.947], ["Y", "8g", 0.0731, 0.1786, 0.305], ["Bi", "2a", 0, 0, 0], ["Sb", "2c", 0, 0.5, 0.25], ["Sb", "8g", 0.1259, 0.2494, 0.6261]], "relaxed_in": "r²SCAN+rVV10", "starting_structure": "a calculated one from the Alexandria database"}, "values": {"sites": {"Sb1": {"isomer_shift_mm_per_s": 1.7, "quadrupole_coupling_mm_per_s": -3.37, "Vzz_1e21_V_per_m2": 7.68, "asymmetry": 0, "Vzz_axis": "along c", "contact_hyperfine_field_T": null}, "Sb2": {"isomer_shift_mm_per_s": 1.68, "quadrupole_coupling_mm_per_s": -3.42, "Vzz_1e21_V_per_m2": 7.8, "asymmetry": 0.09, "Vzz_axis": "at right angles to c", "contact_hyperfine_field_T": null}}, "mean_isomer_shift_mm_per_s": 1.69}, "ground_state": {"method": "r²SCAN+rVV10", "program": "dft", "energy_above_hull_meV_per_atom": 38, "magnetic_order": "ferromagnetic"}, "notes_on_the_results": {"notes": ["At Sb1 the calculation gives a contact hyperfine field of −9.4 T, counted as positive along the crystal's net spin moment.", "At Sb2 the calculation gives a contact hyperfine field of −9.0 T, counted as positive along the crystal's net spin moment.", "By Löwdin's projections, Sb1's valence shell holds 1.49 s and 3.92 p electrons, of which the p orbital along the axis of Vzz holds 1.28 electrons, and the two across it 1.32 each on average; Sb2's valence shell holds 1.49 s and 3.92 p electrons, of which the p orbital along the axis of Vzz holds 1.28 electrons, and the two across it 1.32 each on average. These counts move charge from anions to cations, so they compare only between sites with like neighbours, and to about 0.03 electron. In our tests an imbalance of under 0.2 electron followed the gradient poorly. In a few test crystals an s electron was worth about −19 mm/s of shift, and a p electron +1.", "The remaining notes are on the crystal's structure and ground state.", "DFT often gives a metal weak moments that the real one lacks, so this one's may not be real."]}, "run_times": {"this_property": ["r²SCAN+rVV10 single point with electric field gradients, 2 runs (14 atoms, spin-polarised): 1.8 min (256 k-points) and 2.9 min (500 k-points) on 16 vCPUs (AMD EPYC).", "r²SCAN+rVV10 single point (14 atoms, 256 k-points, spin-polarised): 1.8 min on 16 vCPUs (AMD EPYC).", "Together these used 1.7 vCPU-hours."]}}